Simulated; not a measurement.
{"formula": "YFe2SiP", "space_group": "I4mm", "property": "electric field gradients and quadrupole couplings", "method": {"name": "r²SCAN", "program": "dft", "known_error": "In our tests on 74 crystals, none a known magnet or with a U, 83 quadrupole couplings lay typically 10% from the measured ones, but small ones can be far off, and in four salts with nearly degenerate d orbitals Fe's Mössbauer splittings were mostly 1.6 to 3 times too large."}, "notes": ["The gradients are for atoms at rest. Vzz is the tensor's principal value of largest size.", "The gradients are those of the magnetic state, whose order, uneven filling of the orbitals or slight distortion can give a site a gradient or an asymmetry that the structure's symmetry forbids. Where it makes a site's atoms differ, the largest is given.", "The remaining notes are on the crystal's structure and ground state.", "r²SCAN puts the magnetic metals Cr, Fe and Co too low in energy beside many of their compounds, so one that has been made can seem unstable, most of all where that element is among its competing phases.", "r²SCAN can give a metal moments that are too large, or that the real one lacks, and can choose the wrong order."], "caution": "Some of these results are doubtful; see the notes after them.", "values": {"sites": {"Y": {"Vzz_1e21_V_per_m2": -4.43, "asymmetry": 0.23}, "Fe": {"Vzz_1e21_V_per_m2": -0.35, "asymmetry": 0.95, "Vzz_axis": "at right angles to c"}, "Si": {"Vzz_1e21_V_per_m2": 3.57, "asymmetry": 0.21}, "P": {"Vzz_1e21_V_per_m2": 3.93, "asymmetry": 0.28}}}, "structure": {"cell": {"a": 3.888, "c": 9.782}, "sites": [["Y", "2a", 0, 0, 0], ["Fe", "4b", 0, 0.5, 0.2446], ["Si", "2a", 0, 0, 0.3723], ["P", "2a", 0, 0, 0.6221]], "relaxed_in": "r²SCAN", "starting_structure": "a calculated one from the Open Quantum Materials Database"}, "ground_state": {"method": "r²SCAN", "program": "dft", "energy_above_hull_meV_per_atom": 154, "magnetic_order": "antiferromagnetic"}, "notes_on_the_results": {"notes": ["By Löwdin's projections, Fe's d orbitals hold 6.93 electrons, and dxy + dx²−y² − (dxz + dyz)/2 − dz² is +0.02, with z along the axis of Vzz. These counts move charge from anions to cations, so they compare only between sites with like neighbours, and to about 0.03 electron. A positive imbalance makes Vzz more positive, but uneven p orbitals, which aren't counted, often outweigh it.", "At Y, Si and P, a coarser mesh of k-points may change the gradient by up to a quarter, or by 0.04 × 10²¹ V/m² where it is small.", "Where the asymmetry is near 1, Vzz's sign and axis say little.", "The remaining notes are on the crystal's structure and ground state.", "In its magnetic order, a distortion strains the crystal by up to 1.4%, which is averaged out in the structure that is given."]}, "run_times": {"this_property": ["r²SCAN single point with electric field gradients, 2 runs (10 atoms, spin-polarised): 75 s (1,344 k-points) and 1.8 min (2,640 k-points) on 16 vCPUs (AMD EPYC).", "r²SCAN single point (10 atoms, 640 k-points, spin-polarised): 46 s on 16 vCPUs (AMD EPYC).", "Together these used 62 vCPU-minutes."]}}